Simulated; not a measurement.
{"formula": "Cs3AlO3", "space_group": "P2_1/c", "property": "lattice thermal conductivity", "of": {"temperature_K": 300}, "method": {"name": "the phonons' Boltzmann equation with three-phonon, four-phonon and isotope scattering, and wave-like tunnelling between branches, on forces from r²SCAN", "program": "Our DFT code, phono3py 4.13 and FourPhonon 1.3, with our own scripts for the force constants", "known_error": "In our test of r²SCAN near 300 K on 7 crystals with such strongly damped phonons, it was typically a factor of 1.4 from the measured value, and mostly too low."}, "notes": ["The crystal is taken as perfectly ordered, and any mixing of its elements on one kind of site, as in a solid solution, would usually lower the conductivity, and greatly if their masses differ widely.", "The conductivity is a mean over directions, for the perfect lattice as it is at 0 K, whether or not that survives to this temperature.", "The force constants were fitted to the forces in 70 randomly displaced supercells, with Born charges found by perturbation theory in our DFT code with r²SCAN.", "The strongest bonds set the cubic forces' share, which says little of a loosely held atom.", "The carriers' medians are weighted by the heat that each mode carries, and that of the free path needn't be the product of the other two. These medians follow whichever modes still carry the heat, so more scattering can raise them.", "Branches are counted from the lowest at each wavevector.", "The phonons' mesh has 245 wavevectors, and a listed mode's share of the heat is that of all its equivalent wavevectors together. The modes nearest Γ also stand for the longer waves that the mesh misses, so their shares, and those of the lowest frequencies, depend on the mesh. The four-phonon rates are sampled at random, so the lifetime and share of a mode that is scattered mostly that way can be far off.", "Tunnelling between branches is in the conductivity, and is left out of the shares of the heat and of the medians.", "An element's sites are numbered in the order in which the structure lists them.", "Wavevectors q are in the reciprocal axes of the conventional cell.", "The remaining notes are on the crystal's structure and ground state.", "The gap in r²SCAN is typically 20 to 30% too narrow, by our tests."], "caution": "Some of these results are doubtful; see the notes after them.", "structure": {"cell": {"a": 7.922, "b": 12.763, "c": 7.209, "beta": 114.61}, "sites": [["Cs", "4e", 0.019, 0.1509, 0.4369], ["Cs", "4e", 0.2258, 0.0625, 0.0144], ["Cs", "4e", 0.4266, 0.6959, 0.6317], ["Al", "4e", 0.3592, 0.5446, 0.0138], ["O", "4e", 0.1731, 0.5994, 0.8032], ["O", "4e", 0.3346, 0.5614, 0.2421], ["O", "4e", 0.4142, 0.0892, 0.4678]], "relaxed_in": "r²SCAN", "starting_structure": "a calculated one from the Materials Project"}, "values": {"conductivity_W_per_m_K": 0.51, "conductivity_by_axis_W_per_m_K": {"a": 0.58, "b": 0.41, "c": 0.6}, "principal_conductivities_W_per_m_K": [0.41, 0.47, 0.64], "isotopically_pure_conductivity_W_per_m_K": 0.51, "conductivity_in_100_nm_grains_W_per_m_K": 0.48, "conductivity_by_axis_within_one_100_nm_grain_W_per_m_K": {"a": 0.55, "b": 0.38, "c": 0.56}, "frequency_below_which_heat_is_carried_in_100_nm_grains_cm-1": {"50%": 29, "90%": 309}, "percent_of_heat_by_the_lowest_three_branches_in_100_nm_grains": 46, "lattice_thermal_diffusivity_mm2_per_s": 0.34, "isochoric_heat_capacity_MJ_per_m3_K": 1.48, "heat_carriers": {"median_free_path_nm": 4.0, "median_speed_km_per_s": 1.3, "median_lifetime_ps": 3.6, "percent_of_heat_capacity_that_carries_half_the_heat": 1.4}, "frequency_below_which_heat_is_carried_cm-1": {"50%": 27, "90%": 295}, "percent_of_heat_by_frequency_cm-1": {"0 to 50": 68, "50 to 100": 12, "100 to 150": 3, "150 to 200": 4, "200 to 250": 0, "250 to 300": 2, "300 to 350": 2, "350 to 400": 2, "400 to 450": 0, "450 to 500": 1, "over 500": 5}, "percent_of_heat_by_branch": {"1": 16, "2": 22, "3": 12, "4": 4, "5": 4, "6": 2, "7 to 84": 40}, "modes_that_carry_the_most_heat": [{"branch": 2, "at": "q = (1/7, 0, 0)", "equivalent_wavevectors": 2, "frequency_cm-1": 10, "speed_km_per_s": 2.0, "lifetime_ps": 19, "percent_of_heat": 2.5}, {"branch": 3, "at": "q = (0, 1/5, 0)", "equivalent_wavevectors": 2, "frequency_cm-1": 13, "speed_km_per_s": 2.4, "lifetime_ps": 15, "percent_of_heat": 2.2}, {"branch": 2, "at": "q = (0, 1/5, 0)", "equivalent_wavevectors": 2, "frequency_cm-1": 9, "speed_km_per_s": 1.6, "lifetime_ps": 31, "percent_of_heat": 2.0}, {"branch": 2, "at": "q = (1/7, 1/5, −1/7)", "equivalent_wavevectors": 4, "frequency_cm-1": 16, "speed_km_per_s": 1.8, "lifetime_ps": 11, "percent_of_heat": 1.9}, {"branch": 5, "at": "q = (1/7, 1/5, −1/7)", "equivalent_wavevectors": 4, "frequency_cm-1": 28, "speed_km_per_s": 2.5, "lifetime_ps": 5.5, "percent_of_heat": 1.9}, {"branch": 2, "at": "q = (1/7, 1/5, 0)", "equivalent_wavevectors": 4, "frequency_cm-1": 13, "speed_km_per_s": 1.8, "lifetime_ps": 11, "percent_of_heat": 1.9}, {"branch": 2, "at": "q = (0, 1/5, 1/7)", "equivalent_wavevectors": 4, "frequency_cm-1": 15, "speed_km_per_s": 1.8, "lifetime_ps": 11, "percent_of_heat": 1.9}, {"branch": 1, "at": "q = (0, 1/5, 0)", "equivalent_wavevectors": 2, "frequency_cm-1": 6, "speed_km_per_s": 1.1, "lifetime_ps": 52, "percent_of_heat": 1.7}], "heat_capacity_weighted_anharmonic_linewidth_percent_of_frequency": 5.9, "cubic_forces_at_classical_thermal_displacements_percent_of_harmonic": 19, "four_phonon_percent_of_heat_carrying_phonons_scattering": 18, "tunnelling_percent_of_conductivity": 41}, "ground_state": {"method": "r²SCAN", "program": "our DFT code", "energy_above_hull_meV_per_atom": 0, "magnetic_order": "none"}, "notes_on_the_results": {"notes": ["The direction of the lowest principal value lies along b.", "The conductivity would be 15% higher without four-phonon scattering, and unchanged in the relaxation-time approximation.", "Our own correction for the longest sound waves, which phono3py's mesh samples poorly, gives 8% of the conductivity.", "The grains' walls are taken to scatter every phonon. The conductivity in grains includes 0.21 W/(m K) of tunnelling, which was calculated again with the walls' scattering added to the modes' widths. The values by axis within one grain include tunnelling.", "Tunnelling isn't calculated again for the mean values without four-phonon scattering and with one isotope of each element, but is held at 0.21 W/(m K).", "By the fitted force constants, the lowest optical mode at Γ is 24 cm⁻¹, with 85% of its kinetic energy on Cs (42% on Cs1 and 35% on Cs2); and the lowest mode of the waves that double the cell, at q = (0, 1/2, 0), is 14 cm⁻¹, with 86% of its kinetic energy on Cs (35% on Cs1 and 28% on Cs2). Under 40 cm⁻¹ the fit can be off by tens of cm⁻¹, and can hide a weak instability. A mode can be low because its atoms are heavy, so these shares needn't show which atom is held most loosely.", "At 300 K its phonons are strongly damped. Heat then also shifts their frequencies, which is left out, and can change the value by a third or more.", "A separate calculation of its harmonic spectrum, by frozen waves, found no imaginary mode at its own wavevectors.", "The remaining notes are on the crystal's structure and ground state.", "An estimate puts this formula's other structure higher. It rests on a stored DFT result in ABINIT's r²SCAN, shifted by a fit to the scale of our DFT code's r²SCAN. Only the shift depends on a structure that a learned potential relaxed."]}, "run_times": {"this_property": ["Drawing of randomly displaced supercells: 2 s on 4 vCPUs (AMD EPYC).", "Our DFT code, r²SCAN single point, 72 runs: from 8 s (84 atoms, 2 k-points) to 49 s (140 atoms, 4 k-points) on 16 vCPUs (AMD EPYC), summing to 22 min.", "Our DFT code, r²SCAN single point, 2 runs (84 atoms, 1 k-point): 20 to 21 s each on 4 vCPUs (AMD EPYC).", "Our DFT code, r²SCAN DFPT permittivity and Born charges with their ground state (28 atoms, 32 k-points, further k-points of its own for the field's response): 42 s on 16 vCPUs (AMD EPYC).", "phono3py and FourPhonon, phonon Boltzmann transport with three-phonon scattering and randomly sampled four-phonon processes, after a fit of force constants to given forces (28 atoms, 245 three-phonon q-points): 10 min on 16 vCPUs (AMD EPYC).", "Together these used 8.7 vCPU-hours."]}}